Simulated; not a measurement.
{"formula": "KNa2NpO4", "space_group": "Fmmm", "property": "relaxed structure and formation energy", "method": {"name": "r²SCAN+U (U = 1 eV on Np)", "program": "dft", "known_error": "On 18 oxides and halides of Np and Pu in our tests, each left out of the fit of its elements' energies, it missed measured formation enthalpies by 0.04 eV per atom on average, but, partly against estimated enthalpies, it put some halides 0.05 to 0.27 too low."}, "notes": ["A learned potential took the relaxation's first steps, and DFT finished it. No distortion of lower symmetry was looked for, except any that an order of spins or orbitals brings, so the crystal may be unstable against one.", "The values with spin–orbit coupling rest on a further run, with no atom moved and the spins started along c. All the others leave it out.", "The hull is built from a list of measured and predicted phases of these elements, in the same method. Most of those were relaxed by a learned potential and then loosely by DFT, which in a few left the potential's cell as it was.", "The energies of the metals with a U, and of O₂, F₂ and Cl₂, each have a shift that is fitted to measured formation enthalpies.", "A label such as Na1 counts that element's sites, in the structure's order.", "The formation energy is relative to bcc K, bcc Na, Np's fitted energy and O₂'s fitted energy.", "Our list of phases has no other structure of this formula, so none was compared.", "The moments on neptunium are the spins alone, without the orbital moment, which opposes the spin and is usually as large or larger. The real moments on neptunium, and their order, may be quite different, or they may vanish.", "Neptunium has no stable isotope, so this crystal is radioactive.", "Its gap is called direct or indirect in the zone of the magnetic cell, which is twice as large as the crystal's primitive cell and folds its bands.", "The formation energy isn't corrected for spin–orbit coupling.", "In our tests on NpO₂ and PuO₂, the gap in r²SCAN+U was 0.9 to 1.4 eV too narrow (against the measured gaps in McCleskey et al., J. Appl. Phys. 113, 013515, 2013).", "With spin–orbit coupling a gap in r²SCAN+U is usually too narrow, so it needn't be nearer the real one than the gap without.", "r²SCAN+U can choose the wrong magnetic order, or give one to a crystal that really has none."], "caution": "Some of these results are doubtful; see the notes after them.", "structure": {"cell": {"a": 7.08, "b": 9.528, "c": 13.567}, "sites": [["K", "8i", 0, 0, 0.112], ["Na", "8e", 0.25, 0.25, 0], ["Na", "8f", 0.25, 0.25, 0.25], ["Np", "8i", 0, 0, 0.3677], ["O", "8d", 0.25, 0, 0.25], ["O", "8g", 0.3034, 0, 0], ["O", "16m", 0, 0.2066, 0.3717]], "relaxed_in": "r²SCAN+U (U = 1 eV on Np)", "before_relaxation": {"source": "a calculated one, made by putting other elements into a structure from the Materials Project or the Crystallography Open Database and relaxing it with the learned potential PET-OMat", "space_group": "Fmmm", "cell": {"a": 7.124, "b": 9.718, "c": 13.567}, "sites": [["K", "8i", 0, 0, 0.1129], ["Na", "8e", 0.25, 0.25, 0], ["Na", "8f", 0.25, 0.25, 0.25], ["Np", "8i", 0, 0, 0.3683], ["O", "8d", 0.25, 0, 0.25], ["O", "8g", 0.3059, 0, 0], ["O", "16m", 0, 0.2045, 0.3724]]}}, "values": {"formation_energy_eV_per_atom": -2.488, "energy_above_hull_meV_per_atom": 18, "band_gap_eV": 2.14, "gap_is_direct": true, "least_direct_gap_eV": 2.14, "density_g_per_cm3": 5.6, "volume_Å3_per_atom": 14.3, "magnetic_order": "antiferromagnetic", "kind_of_order_is_decided_in_this_method": true, "net_moment_μB_per_formula_unit": 0.0, "band_gap_with_spin_orbit_eV": 1.99, "dimensions_of_bonding": 3, "is_polar": false, "nearest_neighbours_Å": {"Np–O": 1.97, "Na–O": 2.38, "K–O": 2.58}, "neighbours": {"K": "6 O (2 at 2.58, 2 at 2.63 and 2 at 2.80 Å) [KO₆ octahedron, angles 82 to 109°]", "Na1": "6 O (2 at 2.41 and 4 at 2.52 Å) [NaO₆ octahedron, angles 74 to 106°]", "Na2": "6 O (2 at 2.38 and 4 at 2.46 Å) [NaO₆ octahedron, angles 80 to 100°]", "Np": "6 O (2 at 1.97, 2 at 2.27 and 2 at 2.38 Å, the nearest two 177° apart) [NpO₆ octahedron, uneven bonds, angles 76 to 96°]", "O1": "2 Na at 2.38 Å, 2 Np at 2.38 Å and 2 K at 2.58 Å", "O2": "2 Np at 2.27 Å, 2 Na at 2.41 Å and 2 K at 2.63 Å", "O3": "1 Np at 1.97 Å, 4 Na (2 at 2.46 and 2 at 2.52 Å) and 1 K at 2.80 Å"}, "shortest_distances_of_other_pairs_Å": {"K–K": 3.04, "K–Na": 3.33, "Na–Np": 3.37, "Na–Na": 3.39, "K–Np": 3.47, "Np–Np": 3.59}, "lowest_mixture_of_other_formulas": [{"formula": "Na3NpO4", "space_group": "Fmmm", "share_of_atoms": 0.636, "formation_energy_eV_per_atom": -2.529}, {"formula": "K4NpO5", "space_group": "P-1", "share_of_atoms": 0.227, "formation_energy_eV_per_atom": -2.35, "structure_is_by_analogy": true}, {"formula": "K3NaNp2O6", "space_group": "C2/c", "share_of_atoms": 0.136, "formation_energy_eV_per_atom": -2.661, "structure_is_by_analogy": true}], "energy_above_that_mixture_meV_per_atom": 18}, "notes_on_the_results": {"notes": ["Through its 6 O, each Na shares edges with 4 Na and 4 Np, and corners with 6 Na (Na–O–Na 161 to 180°). Through its 6 O, Np shares edges with 8 Na and 1 Np, and corners with 2 Np (Np–O–Np 180°). That count leaves out K.", "An order of the f orbitals strains the crystal by up to 0.3% and shifts atoms by up to 0.01 Å, which is averaged out in the structure that is given.", "Occupations of the f shells' natural orbitals, out of 1 for each spin, with U = 1 eV on Np: Np, majority 1.00, 0.99, 0.46, 0.19 × 2, 0.09, 0.08 and minority 0.30, 0.15, 0.14, 0.07 × 2, 0.04, 0.00. These 5f orbitals are found without spin–orbit coupling, which would mix them, so the real states are combinations of them.", "The electrons with a U may settle in several states, and this is the lowest that a search found in this cell. The orbitals with a U have less symmetry than the starting structure, and the atoms were free to follow.", "Its band edges weren't searched for again with spin–orbit coupling, so its gap with that may be too wide."]}, "run_times": {"relaxation_and_ground_state": ["The learned potential PET-OMat, first guess at the structure, which DFT may not use (16 atoms): 10 s on 4 vCPUs (Intel Xeon).", "r²SCAN+U single point, 15 runs: from 10 s (16 atoms, 36 k-points, light settings) to 1.8 min (16 atoms, 40 k-points, spin-polarised) on 4 vCPUs (Intel Xeon), summing to 14 min.", "r²SCAN+U single point, 8 runs (spin-polarised): from 16 s (32 atoms, 18 k-points, light settings) to 56 s (64 atoms, 8 k-points, light settings) on 16 vCPUs (Intel Xeon), summing to 4.3 min.", "r²SCAN+U search for the lowest filling of the orbitals, 3 runs (spin-polarised, light settings): from 52 s (32 atoms, 6 k-points) to 3.9 min (16 atoms, 16 k-points) on 4 vCPUs (Intel Xeon), summing to 6.4 min.", "r²SCAN+U relaxation, 6 runs (spin-polarised): from 34 s (16 atoms, 40 k-points, 3 steps) to 5.8 min (32 atoms, 96 k-points, 2 steps) on 16 vCPUs (Intel Xeon), summing to 13 min.", "r²SCAN+U single point with band energies, 3 runs (32 atoms, spin-polarised): from 46 s (16 k-points, bands at 12 k-points) to 2.5 min (96 k-points, bands at 64 k-points) on 16 vCPUs (Intel Xeon), summing to 4.6 min.", "r²SCAN+U+SOC single point with band energies (32 atoms, 16 k-points, bands at 12 k-points): 11 min on 16 vCPUs (Intel Xeon).", "Together these used 10 vCPU-hours."]}}